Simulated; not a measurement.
{"property": "formation energy and charge levels of a defect in a 2D semiconductor or insulator", "host": "monolayer MoS₂ (2H) under 2% biaxial compression", "formula": "MoS2", "defect": "Au on a site of S", "symbol": "Au_S", "series": ["Atoms on a site of S, in monolayer MoS₂ under 2% biaxial compression, with what is put in changing", "Au_S in monolayer MoS₂, with the biaxial strain changing"], "method": "Plane-wave PAW DFT in our DFT code, on a free-standing monolayer that repeats only in its plane, with no symmetry and no vibrations. r²SCAN+rVV10 made 53 rough relaxations in a cell of 48 sites at one k-point, from different sites, remade bonds, random moves and net spins, and from the lowest neutral shapes among 120 relaxations in a learned potential. The search had no starts from the learned potential PET-MAD. In 3,051 other cases its starts gave a neutral form over 0.1 eV (4% of a typical gap) below the other first starts' in 1.0%, and such a form of another defect in 2.4%. That test covered only neutral states. r²SCAN+rVV10 relaxed the lowest few at each charge in the main cell of 108 sites at Γ, and HSE06, which has no dispersion here, relaxed the lowest few of those, and each charge's shape at the next. r²SCAN+rVV10 also tried HSE06's lowest. rev-vdW-DF2 relaxed only r²SCAN+rVV10's lowest, or failing that HSE06's. Each of these three functionals has its own lattice, which is strained and held. Forces were brought under 0.025 eV/Å. The charges from −2 to +2 were tried. The screened hybrid is a single point on HSE06's structure. It is r²SCAN with a share of exact exchange that follows the sheet's calculated screening, from 6% at short range to 100% at long range. Spin–orbit coupling is only in the values that name it, which are single points with any moment along the normal. Each listed charge's lowest state in the main cell was tested by our DFT code's search for lower electronic states. A charged cell is corrected to a lone defect by our own form of the dielectric-slab correction (after Komsa and others, Phys. Rev. X 4, 031044), with r²SCAN+rVV10's static polarisabilities and the far atoms' potentials.", "lab_check_and_known_error": "This kind missed its lab check for levels, sites and ionisation energies, and passed it for the type of doping. The levels were measured by tunnelling in Mo and W dichalcogenides on substrates, while these sheets are free, and are themselves uncertain by 0.1 to 0.35 eV. With spin–orbit shifts added, HSE06's one-electron levels missed 21 measured depths by 0.30 eV on average (14% of the gap, against a mark of 10%), mostly by being shallower, and ordered 87% of clearly different pairs rightly. Its charge transition levels missed 12 by 0.29 eV (15%), the screened hybrid's by 0.27 (14%), and both ordered only 55% rightly. HSE06 had the measured type of doping in 24 of 26 cases, and the site, shape or spin in 10 of 14, some of them measured on thicker crystals, and two hosts' ionisation energies missed by 3% on average. Before doubtful measurements were set aside those were 25 of 29, 10 of 15 and, for three hosts, 6%. No formation energy was checked against a measurement. In r²SCAN+rVV10, and mostly in Mo and W dichalcogenides, a cell about twice as large moved formation energies and levels by 0.02 eV on average (under 1% of the mean energy or gap), though a shallow carrier's can move by 0.2. In that functional VASP repeated 49 formation energies to 0.02 eV on average (0.7% of their mean size), and 99 levels to under 0.01 eV (0.3% of the gap). In 59 cases from across this kind, a search with three times the starts found an HSE06 state that was over 0.1 eV lower (4% of a typical gap) at 10 of 195 charges, by up to 0.85 eV, though at none in a Mo or W dichalcogenide.", "definitions": "A defect counts as named while its guests stay near their sites and no other atom leaves its own by most of a bond. Other defects of the same atoms, such as swaps, weren't searched in full. Charge transition levels are thermodynamic, between the lowest shapes and spins found at each charge, and include the weakly screened energy of charging a sheet in vacuum. Of the band gaps, only the screened hybrid's and G₀W₀'s have that energy too, so a level just beyond another method's edge (a negative depth) can be inside a free sheet's gap. The screened hybrid's depths can be a few tenths of an eV too large, as its gap is mostly wider than G₀W₀'s and lacks spin–orbit coupling. A substrate or a dielectric would narrow the gap, and make donors and acceptors shallower. A carrier spreads over the cell if its mean weight on the outer half of the atoms is over 60% of that on all. A charge that is only such a carrier isn't counted, and a method that doesn't hold a charge has no value for its levels. A defect that is positive at mid-gap acts as a donor, and one that is negative as an acceptor, while a neutral one may still be a deep trap. There two charges are given where a level lies within 0.1 eV, and a neutral defect's spread carrier counts as given up. The screening length is 2π times the in-plane polarisability. One-electron levels are Kohn–Sham eigenvalues above that method's valence band, aligned by the far atoms with no charge correction. They're among the ten bands on either side of the last filled one, less those that spread over the cell. Without spin or spin–orbit coupling each holds two electrons. HSE06's solid reservoirs have r²SCAN+rVV10's cells, which are scaled to its own minimum unless they hold layers, chains or molecules. In a limit that is rich in one of the host's elements, the monolayer sets the other's, and no further compound is considered. A method in which the monolayer is unstable against its elements has no such limits. Heights count from the bent sheet, and nearest atoms are in Å from the defect's middle, with z along the normal. Moments are Hirshfeld's. A small v is a vacancy.", "notes": ["At the charge +2, r²SCAN+rVV10 didn't hold a further hole at the defect.", "In r²SCAN+rVV10 the level to the charge -2 lies well inside the conduction band, and isn't listed."], "host_values": {"lattice_constants_Å": {"HSE06": [3.087], "r²SCAN+rVV10": [3.109], "rev-vdW-DF2": [3.107]}, "bonds_in_HSE06_Å": {"Mo–S": [2.37]}, "band_gap_eV": {"HSE06": 2.5, "screened hybrid": 3.01, "r²SCAN+rVV10": 2.03, "rev-vdW-DF2": 1.81, "r²SCAN+rVV10 with spin–orbit coupling": 1.92}, "valence_band_from_the_vacuum_eV": {"HSE06": -6.28, "screened hybrid": -6.58, "r²SCAN+rVV10": -6.1, "rev-vdW-DF2": -6.07, "r²SCAN+rVV10 with spin–orbit coupling": -6.03}, "static_screening_length_in_r²SCAN+rVV10_Å": 41.1, "formation_energy_eV_per_formula_unit": {"HSE06": -2.88, "r²SCAN+rVV10": -2.73, "rev-vdW-DF2": -2.64}}, "formation_energy_when_neutral_eV": {"from fcc Au and α-S": {"HSE06": 3.33, "r²SCAN+rVV10": 3.52, "rev-vdW-DF2": 3.31}, "on the two limits": "They are lower bounds, since a guest's own compounds with the host's elements may form first, which can raise them by several eV.", "Mo-rich, with Au from fcc Au": {"HSE06": 1.89, "r²SCAN+rVV10": 2.15, "rev-vdW-DF2": 1.99}, "S-rich, with Au from fcc Au": {"HSE06": 3.33, "r²SCAN+rVV10": 3.52, "rev-vdW-DF2": 3.31}}, "charge_with_the_Fermi_level_at_mid_gap": {"HSE06": "0", "screened hybrid": "0", "r²SCAN+rVV10": "0", "rev-vdW-DF2": "0"}, "charges_stable_within_the_gap": {"HSE06": [1, 0, -1], "screened hybrid": [1, 0, -1]}, "charge_transition_levels": [{"transition": "(+1/0)", "from_the_vacuum_eV": {"HSE06": -5.3, "screened hybrid": -5.29, "r²SCAN+rVV10": -5.31, "rev-vdW-DF2": -5.34, "r²SCAN+rVV10 with spin–orbit coupling": -5.33}, "above_the_valence_band_eV": {"HSE06": 0.99, "screened hybrid": 1.28, "r²SCAN+rVV10": 0.79, "rev-vdW-DF2": 0.73, "r²SCAN+rVV10 with spin–orbit coupling": 0.71}, "below_the_conduction_band_eV": {"HSE06": 1.51, "screened hybrid": 1.73, "r²SCAN+rVV10": 1.24, "rev-vdW-DF2": 1.08, "r²SCAN+rVV10 with spin–orbit coupling": 1.22}}, {"transition": "(0/-1)", "from_the_vacuum_eV": {"HSE06": -4.32, "screened hybrid": -4.3, "r²SCAN+rVV10": -4.33, "rev-vdW-DF2": -4.34, "r²SCAN+rVV10 with spin–orbit coupling": -4.33}, "above_the_valence_band_eV": {"HSE06": 1.96, "screened hybrid": 2.27, "r²SCAN+rVV10": 1.78, "rev-vdW-DF2": 1.73, "r²SCAN+rVV10 with spin–orbit coupling": 1.7}, "below_the_conduction_band_eV": {"HSE06": 0.54, "screened hybrid": 0.74, "r²SCAN+rVV10": 0.25, "rev-vdW-DF2": 0.08, "r²SCAN+rVV10 with spin–orbit coupling": 0.22}}], "agreement_of_the_methods": "HSE06, r²SCAN+rVV10 and rev-vdW-DF2 agree on the sign of the formation energy from the elements, and span 0.21 eV, or 6% of the largest. HSE06, screened hybrid, r²SCAN+rVV10 and rev-vdW-DF2 agree on its charge at mid-gap. From the vacuum, the 4 functionals' (+1/0) levels span 0.05 eV, or 2% of HSE06's gap. From the vacuum, the 4 functionals' (0/-1) levels span 0.04 eV, or 2% of HSE06's gap.", "states": [{"charge": 1, "method": "HSE06", "net_spin_μB": 0, "structure": "One Au lies 0.51 Å outwards from a site of S, with 3 Mo at 2.75 Å.", "Bader_charges_e": ["Au -0.10"], "one_electron_levels_in_the_gap_eV": {"HSE06": ["1.64 (×2): empty, 61% on Mo, 29% on S, 10% on Au", "2.29: empty, 38% on Mo, 37% on Au, 25% on S"], "r²SCAN+rVV10 with spin–orbit coupling": ["1.06 (×2): empty", "1.15 (×2): empty", "1.72 (×2): empty"]}, "charge_correction_eV": 0.85, "nearest_atoms": ["Au 0.00 0.00 2.06", "Mo 0.00 -1.78 -0.03", "Mo -1.54 0.89 -0.03", "Mo 1.54 0.89 -0.03", "S 1.53 -2.65 1.56", "S 3.06 0.00 1.56", "S 1.53 2.65 1.56", "S -3.06 0.00 1.56", "S -1.53 -2.65 1.56", "S -1.53 2.65 1.56", "S 0.00 0.00 -1.57"]}, {"charge": 0, "method": "HSE06", "net_spin_μB": 1, "structure": "One Au lies 0.50 Å outwards from a site of S, with 3 Mo at 2.72, 2.76 and 2.78 Å.", "largest_moments_μB": ["Mo 0.42", "Mo 0.33", "Au 0.08", "Mo -0.06"], "Bader_charges_e": ["Au -0.13"], "one_electron_levels_in_the_gap_eV": {"HSE06": ["1.05: up, filled, 61% on Mo, 29% on S, 10% on Au", "1.88: up, empty, 62% on Mo, 27% on S, 10% on Au", "2.40: up, empty, 39% on Mo, 33% on Au, 27% on S", "2.02: down, empty, 61% on Mo, 29% on S, 10% on Au", "2.10: down, empty, 60% on Mo, 31% on S, 9% on Au"], "r²SCAN+rVV10 with spin–orbit coupling": ["1.04: filled", "1.36: empty", "1.44: empty", "1.55: empty", "1.86: empty"]}, "nearest_atoms": ["Au 0.00 0.00 2.04", "Mo 0.01 -1.78 -0.02", "Mo 1.58 0.84 -0.05", "Mo -1.59 0.86 -0.07", "S 1.53 2.61 1.54", "S -1.54 -2.65 1.56", "S -1.54 2.61 1.54", "S 1.54 -2.66 1.56", "S -3.08 -0.03 1.55", "S 3.08 -0.03 1.56", "S 0.00 -0.01 -1.58"]}, {"charge": -1, "method": "HSE06", "net_spin_μB": 2, "structure": "One Au lies 0.48 Å outwards from a site of S, with 3 Mo at 2.77 Å.", "largest_moments_μB": ["Mo 0.54", "Mo 0.54", "Mo 0.54", "Au 0.16", "Mo -0.07", "Mo -0.07", "Mo -0.07"], "Bader_charges_e": ["Au -0.17"], "one_electron_levels_in_the_gap_eV": {"HSE06": ["1.28 (×2): up, filled, 62% on Mo, 27% on S, 11% on Au", "2.42 (×2): down, empty, 59% on Mo, 35% on S, 6% on Au"], "r²SCAN+rVV10 with spin–orbit coupling": ["1.26: filled", "1.34: filled", "1.78: empty", "1.88: empty"]}, "charge_correction_eV": 0.75, "nearest_atoms": ["Au 0.00 0.00 2.03", "Mo 0.00 -1.81 -0.06", "Mo -1.57 0.91 -0.06", "Mo 1.57 0.91 -0.06", "S -1.53 2.65 1.55", "S 1.53 -2.65 1.55", "S 3.06 0.00 1.55", "S -3.06 0.00 1.55", "S -1.53 -2.65 1.55", "S 1.53 2.65 1.55", "S 0.00 0.00 -1.58"], "next_states_found": [{"higher_by_eV": {"HSE06": 0.14}, "net_spin_μB": 0, "structure": "One Au lies 0.49 Å outwards from a site of S, with 3 Mo at 2.75 (×2) and 2.81 Å. Its moments are opposed (a broken-symmetry state), so this isn't a true gap between multiplets."}]}], "run_times": ["r²SCAN+rVV10 single point in our DFT code (48 atoms): 12 s on 4 vCPUs (AMD EPYC).", "r²SCAN+rVV10 rough relaxations of the search, up to eight in turn, in our DFT code, 14 runs (48 atoms): 24 to 2,933 s each on 4 vCPUs (AMD EPYC 9755).", "relaxations with a learned potential, and not DFT (48 atoms): 5 s on one shared H100.", "r²SCAN+rVV10 single point in our DFT code, 5 runs (108 atoms): 25 to 133 s each on 16 vCPUs (AMD EPYC, AMD EPYC 9755).", "r²SCAN+rVV10 relaxation in our DFT code, 7 runs (108 atoms): 84 to 239 s each on 16 vCPUs (AMD EPYC 9755).", "HSE06 single point in our DFT code (108 atoms): 11 s on one H200.", "HSE06 relaxation in our DFT code, 5 runs (108 atoms): 11 to 18 s each on one H100.", "HSE06 search for a lower electronic state in our DFT code, 3 runs (108 atoms): 29 to 38 s each on one H100.", "r²SCAN+rVV10 search for a lower electronic state in our DFT code, 4 runs (108 atoms): 366 to 1,419 s each on 16 vCPUs (AMD EPYC 9755, Intel Xeon Platinum 8488C).", "screened hybrid single point in our DFT code (108 atoms): 22 s on one H200.", "screened hybrid single point with a search for a lower electronic state in our DFT code, 3 runs (108 atoms): 28 to 83 s each on one H100.", "rev-vdW-DF2 single point in our DFT code (108 atoms): 20 s on 16 vCPUs (AMD EPYC).", "rev-vdW-DF2 relaxation with a search for a lower electronic state in our DFT code, 3 runs (108 atoms): 88 to 325 s each on 16 vCPUs (AMD EPYC 9755).", "r²SCAN+rVV10 spin–orbit single point in our DFT code (108 atoms): 13 s on one H200.", "r²SCAN+rVV10 spin–orbit single point with a search for a lower electronic state in our DFT code, 3 runs (108 atoms): 17 to 42 s each on one H100."]}